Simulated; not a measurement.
{"formula": "YGaO3", "space_group": "Pnma", "property": "relaxed structure and formation energy", "method": {"name": "r²SCAN", "program": "dft", "known_error": "On oxides and halides in our tests, it missed measured formation enthalpies by 0.07 eV per atom and volumes by 1% on average. Its competing phases and elements may have used one too. Put on one zero, their energies agreed within 0.13 meV per atom in nine of ten, but about one magnetic run in fifty ended in another state."}, "notes": ["A learned potential took the relaxation's first steps, and DFT finished it. No distortion of lower symmetry was looked for, except any that an order of spins or orbitals brings, so the crystal may be unstable against one.", "The hull is built from a list of measured and predicted phases of these elements, in the same method. Most of those were relaxed by a learned potential and then loosely by DFT, which in a few left the potential's cell as it was.", "In our tests the cohesive energies of 22 transition metals missed by 0.4 eV per atom on average, and a compound carries its elements' errors in proportion.", "A label such as O1 counts that element's sites, in the structure's order.", "The formation energy is relative to hcp Y (ferromagnetic in r²SCAN, unlike the real metal; the moments lower that metal by about 40 meV per Y atom), α-Ga and O₂ molecules.", "The gap in r²SCAN is typically 20 to 30% too narrow, by our tests."], "structure": {"cell": {"a": 5.536, "b": 7.545, "c": 5.256}, "sites": [["Y", "4c", 0.0671, 0.25, 0.4821], ["Ga", "4a", 0, 0, 0], ["O", "4c", 0.4651, 0.25, 0.6057], ["O", "8d", 0.197, 0.5543, 0.6952]], "relaxed_in": "r²SCAN", "before_relaxation": {"source": "a calculated one from the Materials Cloud three-dimensional crystals database, as copied in the data set Massive Atomic Diversity", "space_group": "Pnma", "cell": {"a": 5.535, "b": 7.528, "c": 5.234}, "sites": [["Y", "4c", 0.0694, 0.25, 0.4806], ["Ga", "4a", 0, 0, 0], ["O", "4c", 0.4629, 0.25, 0.6098], ["O", "8d", 0.1958, 0.5561, 0.6935]]}}, "values": {"formation_energy_eV_per_atom": -3.0, "energy_above_hull_meV_per_atom": 31, "cohesive_energy_eV_per_atom": 6.1, "band_gap_eV": 4.81, "gap_is_direct": true, "least_direct_gap_eV": 4.81, "density_g_per_cm3": 6.25, "volume_Å3_per_atom": 10.98, "magnetic_order": "none", "dimensions_of_bonding": 3, "is_polar": false, "nearest_neighbours_Å": {"Ga–O": 1.98, "Y–O": 2.24}, "neighbours": {"Y": "8 O at 2.24 to 2.65 Å [1 more O at 3.14 Å]", "Ga": "6 O (4 at 1.98 and 2 at 2.01 Å) [GaO₆ octahedron]", "O1": "2 Ga at 1.98 Å (145° apart) and 2 Y at 2.24 and 2.30 Å", "O2": "2 Ga at 1.98 and 2.01 Å (146° apart) and 3 Y (1 at 2.28, 1 at 2.48 and 1 at 2.65 Å)"}, "shortest_distances_of_other_pairs_Å": {"Y–Ga": 3.05, "Y–Y": 3.69, "Ga–Ga": 3.77}, "lowest_mixture_of_other_formulas": [{"formula": "Y3Ga5O12", "space_group": "Ia-3d", "share_of_atoms": 0.8, "formation_energy_eV_per_atom": -2.82, "structure_is_from": "the Materials Project"}, {"formula": "Y2O3", "space_group": "Ia-3", "share_of_atoms": 0.2, "formation_energy_eV_per_atom": -3.871, "structure_is_from": "the Materials Project"}], "energy_above_that_mixture_meV_per_atom": 31}, "notes_on_the_results": {"notes": ["Through its 8 O, Y shares faces with 2 Ga, edges with 4 Y and 4 Ga, and corners with 6 Y and 2 Ga. Through its 6 O, Ga shares faces with 2 Y, edges with 4 Y, and corners with 2 Y and 6 Ga (Ga–O–Ga 145 to 146°).", "Another structure of this formula, one from the Materials Project in space group P6_3cm, lies 7 meV per atom above the crystal.", "The relaxed crystal is itself among the listed phases, one built by analogy.", "No moments survive from a start with parallel spins.", "The band gap is direct, at Γ."]}, "run_times": {"relaxation_and_ground_state": ["r²SCAN single point, 2 runs (20 atoms): 20 s (200 k-points) and 23 s (54 k-points, spin-polarised) on 4 vCPUs (Intel Xeon).", "r²SCAN relaxation (20 atoms, 54 k-points, 5 steps): 14 s on 4 vCPUs (Intel Xeon 6975P-C).", "r²SCAN single point with band energies, 2 runs (20 atoms, 54 k-points): 14 s (bands at 4 k-points) and 31 s (bands at 72 k-points) on 4 vCPUs.", "Together these used 6.8 vCPU-minutes."]}}